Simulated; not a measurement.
{"formula": "Ba3Sr3Ge4", "space_group": "Amm2", "property": "electric field gradients and quadrupole couplings", "method": {"name": "r²SCAN", "program": "dft", "known_error": "In our tests on 74 crystals, none a known magnet or with a U, 83 quadrupole couplings lay typically 10% from the measured ones, but small ones can be far off, and in four salts with nearly degenerate d orbitals Fe's Mössbauer splittings were mostly 1.6 to 3 times too large."}, "notes": ["The gradients are for atoms at rest. Vzz is the tensor's principal value of largest size. A coupling is the size of eQVzz/h, for the isotope's tabulated quadrupole moment Q (Stone, IAEA, INDC(NDS)-0833, 2021). A site's number counts its element's sites in the structure's order.", "The gradients are those of the magnetic state, whose order, uneven filling of the orbitals or slight distortion can give a site a gradient or an asymmetry that the structure's symmetry forbids. Where it makes a site's atoms differ, the largest is given. An NQR line leaves out the hyperfine field of that order, which would split it."], "caution": "The crystal's structure or ground state is in some doubt; see the notes after the results.", "structure": {"cell": {"a": 4.983, "b": 11.906, "c": 11.721}, "sites": [["Ba", "2a", 0, 0, 0], ["Ba", "4d", 0, 0.1695, 0.3318], ["Sr", "2a", 0, 0, 0.6567], ["Sr", "4e", 0.5, 0.2491, 0.5811], ["Ge", "2b", 0.5, 0, 0.224], ["Ge", "2b", 0.5, 0, 0.4451], ["Ge", "4e", 0.5, 0.1055, 0.824]], "relaxed_in": "r²SCAN", "starting_structure": "a calculated one from the Alexandria database"}, "values": {"sites": {"Ba1": {"Vzz_1e21_V_per_m2": 12.2, "asymmetry": 0.05, "Vzz_axis": "along b", "isotope": "137Ba", "quadrupole_coupling_size_MHz": 69.5, "highest_NQR_line_MHz": 34.8}, "Ba2": {"Vzz_1e21_V_per_m2": 10.4, "asymmetry": 0.06, "Vzz_axis": "at 65° to its shortest bond (to Ge)", "isotope": "137Ba", "quadrupole_coupling_size_MHz": 59.1, "highest_NQR_line_MHz": 29.6}, "Sr1": {"Vzz_1e21_V_per_m2": 3.89, "asymmetry": 0.07, "isotope": "87Sr", "quadrupole_coupling_size_MHz": 28.7, "highest_NQR_line_MHz": 4.78}, "Sr2": {"Vzz_1e21_V_per_m2": 7.94, "asymmetry": 0.33, "isotope": "87Sr", "quadrupole_coupling_size_MHz": 58.5, "highest_NQR_line_MHz": 9.67}, "Ge1": {"Vzz_1e21_V_per_m2": 6.46, "asymmetry": 0.08, "isotope": "73Ge", "quadrupole_coupling_size_MHz": 30.6, "highest_NQR_line_MHz": 5.1}, "Ge2": {"Vzz_1e21_V_per_m2": 6.37, "asymmetry": 0.2, "isotope": "73Ge", "quadrupole_coupling_size_MHz": 30.2, "highest_NQR_line_MHz": 5.02}, "Ge3": {"Vzz_1e21_V_per_m2": 2.62, "asymmetry": 0.28, "isotope": "73Ge", "quadrupole_coupling_size_MHz": 12.4, "highest_NQR_line_MHz": 2.06}}}, "ground_state": {"method": "r²SCAN", "program": "dft", "energy_above_hull_meV_per_atom": 88, "magnetic_order": "antiferromagnetic"}, "notes_on_the_results": {"notes": ["At Sr1, Sr2, Ge1, Ge2 and Ge3, a coarser mesh of k-points may change the gradient by up to a quarter, or by 0.04 × 10²¹ V/m² where it is small.", "The remaining notes are on the crystal's structure and ground state.", "Only some starts reach its moments, and DFT often gives such a metal moments that the real one lacks, so this one's may not be real."]}, "run_times": {"this_property": ["r²SCAN single point with electric field gradients, 2 runs (20 atoms, spin-polarised): 4.3 min (144 k-points) and 7.2 min (288 k-points) on 16 vCPUs (Intel Xeon)."]}}